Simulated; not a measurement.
{"title": "SiH₄(g) → SiH₃* + H*, at two bonded surface atoms (bare Si and bare Ge) on otherwise H-covered Si(110)", "sort": "dissociative adsorption", "process": "epitaxy on Si from the vapour, or its doping, pretreatment or contamination", "equation": "SiH₄(g) → SiH₃* + H*", "surface": "H-covered Si(110): unreconstructed. Each dangling bond bears H, except at the reacting site. The site is two bonded surface atoms (Si and Ge), which are bare. What it costs to uncover a site isn't counted. In the equation, * marks a group on the surface.", "molecules": ["silane"], "series": [{"series": "dissociative adsorption, as the site's atoms change (reaction: SiH₄(g) → SiH₃* + H*; crystal: Si; face: (110); cover of the other sites: H; site: two bonded surface atoms)", "what_changes": "the site's atoms", "here": "at two bonded surface atoms (bare Si and bare Ge)"}, {"series": "dissociative adsorption, as the face changes (reaction: SiH₄(g) → SiH₃* + H*; crystal: Si; cover of the other sites: H; site's atoms: Si and Ge)", "what_changes": "the face", "here": "(110), at two bonded surface atoms (bare Si and bare Ge)"}, {"series": "dissociative adsorption, as the reaction changes (crystal: Si; face: (110); cover of the other sites: H; at two bonded surface atoms (bare Si and bare Ge))", "what_changes": "the reaction", "here": "SiH₄(g) → SiH₃* + H*"}], "method": {"slab": "The slab has 5 atomic layers, and was built at the bulk's r²SCAN+rVV10 lattice constants. Its lowest layer is held, as is the underside's ending of H. The top's reconstruction and cover were chosen, and weren't tested against others. For this record DFT relaxed all but the 24 held atoms of the slab's 82 (GeSi₅₉H₂₂), in a periodic cell of 11.53 by 10.87 Å at 90° (1.25 nm²) that is 25 Å high.", "dft": "Plane-wave PAW DFT in our DFT code, with a cutoff of 510 eV (around which the plane waves fade out), a 2×2 mesh of k-points shifted from Γ by 0.5 and 0.5 of a step, Gaussian smearing of 0.02 eV and a dipole correction. Each gas is one molecule in a box, at the same cutoff. Structures were converged on r²SCAN+rVV10's own forces, to 0.03 eV/Å unless a doubt says otherwise, by our optimiser, in which a learned potential only chooses the next point. Each energy is then a single point with a search for lower electronic states, magnetic ones included. The values in HSE06-D3(BJ), rev-vdW-DF2 and RPBE are such single points on r²SCAN+rVV10's structures, and not those methods' own minima or saddles. RPBE has no dispersion term, so can put a state that dispersion binds, as it does a large adsorbed molecule, far too high.", "search": "Paths were searched with the potential PET-MAD (PET-MAD-S 1.6, learned from r²SCAN without spin), with D3(BJ) added. From 2 choices of reacting atoms it relaxed 97 poses with the bonds half made, tried to climb from 6 of them to saddles, and drove the bonds from 10 other starts, and found 11 paths, repeats included. The choices were of these sorts: SiH₃ goes to the Si atom and H to the Ge atom; SiH₃ goes to the Ge atom and H to the Si atom. 3 of the lowest paths were then tried in DFT. The record gives one that runs downhill from the gas if there is one, and otherwise the lowest, preferring those without side reactions. Each saddle has a negative curvature in DFT, and was followed down on both sides. A lower path, or another reaction altogether, may exist. Any barrier between the gas and the path's start wasn't searched for in DFT.", "clusters": "A value “on a cluster” is the slab's in HSE06-D3(BJ), plus the named method's less HSE06-D3(BJ)'s on H16GeSi6, which is cut from each structure around the reacting atoms, with H on its 10 cut bonds. A gas is its own cluster. Those runs are our DFT code's, all-electron and scalar-relativistic, with the functionals in x2c-TZVPPall with added diffuse functions, and with no counterpoise correction. CCSD(T) is on restricted Hartree–Fock orbitals, with a frozen core and frozen natural orbitals, in x2c-TZVPPall, and MP2 adds the step to x2c-QZVPPall with diffuse functions, without extrapolating. Whatever the cluster leaves out, such as most of a molecule's binding by dispersion, stays the hybrid's. As a test of the cut, the change from r²SCAN+rVV10 to HSE06-D3(BJ) in the barrier differs by 0.02 eV between cluster and slab, or 5% of that value.", "zero_point_terms": "They are harmonic, from the vibrations of 13 atoms at and around the reacting bonds, with all the others held. Each is for r²SCAN+rVV10's own states, and needn't suit a method whose value is between others.", "warnings": "The optimiser's points go through the program's interface for dynamics, which can warn of a trajectory's energy whenever the search jumps to an unrelated structure. A real change of electronic state at a given structure shows against its single point, and is then listed as a doubt."}, "known_errors": ["This sort of step missed our check against measurements. Against 3 measured activation energies of hydrides' and HCl's sticking on Si(001) and Ge(001), with zero-point terms added and the lowest of our mechanisms for each, r²SCAN+rVV10 was off by 0.33 eV on average (98% of their mean size), and too low in each. On the same structures the error was 0.26 eV (77%) in HSE06-D3(BJ), 0.21 eV (62%) in rev-vdW-DF2, 0.19 eV (57%) in RPBE. An apparent activation energy of sticking is only a rough measure of the saddle's energy from the gas.", "In 94 random steps of this kind, a second search with two to four times the tries found a path more than 0.1 eV lower, or one with no barrier, in 6, where barriers averaged 1.0 eV. Six slower ones hadn't ended, and neither search can find a mechanism that wasn't among its routes.", "On our structures, mostly of non-metals, VASP's single points repeated 133 of r²SCAN+rVV10's barriers to 0.008 eV on average (1% of their mean size), and 159 reaction energies to 0.012 eV (1%). A finer k-mesh moved such values by under 0.01 eV on average (under 1%), and by 0.17 eV at most.", "Energies are electronic ones, extrapolated to no smearing, with no zero-point, thermal or entropy terms and no spin–orbit coupling. They hold for this slab and coverage, and the slab's size wasn't varied for this case."], "reacting_bonds": {"site_and_mechanism": "SiH₃ goes to the Ge atom and H to the Si atom", "bonds_to_form": ["Si83–Ge2", "H84–Si5"], "bonds_to_break": ["Si83–H84"]}, "outcome": "One saddle was found on the path.", "values": [{"quantity": "barrier", "definition": "The energy of the saddle less that of the path's start.", "eV": {"r²SCAN+rVV10": 0.41, "CCSD(T) on a cluster": 0.57, "HSE06-D3(BJ)": 0.46, "rev-vdW-DF2": 0.51, "RPBE": 0.44, "ωB97M-V on a cluster": 0.59}, "agreement": "The slab's 3 methods with dispersion span 0.10 eV, or 24% of r²SCAN+rVV10's value.", "zero_point_term_to_add_eV": {"r²SCAN+rVV10": -0.01}}, {"quantity": "saddle's energy from the gas", "definition": "The energy of the saddle less that of the reactants apart. It's negative where the saddle lies below the gas's level.", "eV": {"r²SCAN+rVV10": 0.05, "CCSD(T) on a cluster": 0.23, "HSE06-D3(BJ)": 0.0, "rev-vdW-DF2": 0.19, "RPBE": 0.61, "ωB97M-V on a cluster": 0.18}, "agreement": "The slab's 3 methods with dispersion span 0.19 eV. RPBE, without dispersion, has the same sign as r²SCAN+rVV10.", "zero_point_term_to_add_eV": {"r²SCAN+rVV10": 0.04}}, {"quantity": "reverse barrier", "definition": "The energy of the saddle less that of the path's end.", "eV": {"r²SCAN+rVV10": 2.11, "CCSD(T) on a cluster": 2.35, "HSE06-D3(BJ)": 2.16, "rev-vdW-DF2": 1.95, "RPBE": 1.92, "ωB97M-V on a cluster": 2.3}, "agreement": "The slab's 3 methods with dispersion span 0.21 eV, or 10% of r²SCAN+rVV10's value.", "zero_point_term_to_add_eV": {"r²SCAN+rVV10": -0.03}}, {"quantity": "largest rise", "definition": "Each method's own largest rise from one state to a later one, between the reactants and the products, among the states that it calculated. In r²SCAN+rVV10 it's from the path's start to the saddle.", "eV": {"r²SCAN+rVV10": 0.41, "CCSD(T) on a cluster": 0.57, "HSE06-D3(BJ)": 0.46, "rev-vdW-DF2": 0.51, "RPBE": 0.61, "ωB97M-V on a cluster": 0.59}, "agreement": "The slab's 3 methods with dispersion span 0.10 eV, or 24% of r²SCAN+rVV10's value.", "zero_point_term_to_add_eV": {"r²SCAN+rVV10": -0.01}}, {"quantity": "adsorption energy", "definition": "The energy of the path's start less that of the reactants apart. It's negative where the gas binds, before it reacts. Only places near the reacting sites were searched.", "eV": {"r²SCAN+rVV10": -0.37, "CCSD(T) on a cluster": -0.34, "HSE06-D3(BJ)": -0.46, "rev-vdW-DF2": -0.32, "RPBE": 0.17, "ωB97M-V on a cluster": -0.41}, "agreement": "The slab's 3 methods with dispersion agree on the sign, and span 0.14 eV, or 38% of r²SCAN+rVV10's value. RPBE, without dispersion, has the opposite sign to r²SCAN+rVV10.", "zero_point_term_to_add_eV": {"r²SCAN+rVV10": 0.04}}, {"quantity": "reaction energy", "definition": "The energy of the path's end less that of the reactants apart. It's negative where the step releases energy. The product is the minimum in which this path ends, and may not be the lowest.", "eV": {"r²SCAN+rVV10": -2.06, "CCSD(T) on a cluster": -2.12, "HSE06-D3(BJ)": -2.16, "rev-vdW-DF2": -1.77, "RPBE": -1.3, "ωB97M-V on a cluster": -2.12}, "agreement": "The slab's 3 methods with dispersion agree on the sign, and span 0.39 eV, or 19% of r²SCAN+rVV10's value. RPBE, without dispersion, has the same sign as r²SCAN+rVV10.", "zero_point_term_to_add_eV": {"r²SCAN+rVV10": 0.07}}], "rate_constants": {"about": "log₁₀ of rates in s⁻¹ over one saddle at one site, by harmonic transition-state theory. Each takes its method's energies, and r²SCAN+rVV10's quantum vibrations of the atoms that the zero-point terms cover, with those under 50 cm⁻¹ raised to that. The spread is that of the methods with dispersion. It isn't the whole error, since tunnelling, other paths, anharmonic motion and the other atoms' entropy are left out. None is given where a barrier is too low for the theory, or from a molecule that the method binds by under 3kT. They haven't been checked against measurements, and aren't rates of growth or etching.", "tables": [{"of": "From the gas over the saddle. It's for a free site and an ideal gas at 1 Torr, and holds while adsorbed molecules mostly desorb again. None is given where they would mostly fill the site.", "rates": [{"celsius": 400, "log10_per_second": {"r²SCAN+rVV10": 1.6, "CCSD(T) on a cluster": 0.2, "HSE06-D3(BJ)": 1.9, "rev-vdW-DF2": 0.5, "RPBE": -2.6, "ωB97M-V on a cluster": 0.6}, "spread_in_decades": 1.7}, {"celsius": 600, "log10_per_second": {"r²SCAN+rVV10": 1.9, "CCSD(T) on a cluster": 0.8, "HSE06-D3(BJ)": 2.1, "rev-vdW-DF2": 1.0, "RPBE": -1.4, "ωB97M-V on a cluster": 1.1}, "spread_in_decades": 1.3}, {"celsius": 800, "log10_per_second": {"r²SCAN+rVV10": 2.1, "CCSD(T) on a cluster": 1.2, "HSE06-D3(BJ)": 2.3, "rev-vdW-DF2": 1.4, "RPBE": -0.6, "ωB97M-V on a cluster": 1.5}, "spread_in_decades": 1.1}, {"celsius": 1000, "log10_per_second": {"r²SCAN+rVV10": 2.2, "CCSD(T) on a cluster": 1.5, "HSE06-D3(BJ)": 2.4, "rev-vdW-DF2": 1.7, "RPBE": 0.0, "ωB97M-V on a cluster": 1.7}, "spread_in_decades": 0.9}]}, {"of": "From the path's start over the saddle. The molecule can desorb instead, so this doesn't rank gases by how readily they react.", "rates": [{"celsius": 400, "log10_per_second": {"r²SCAN+rVV10": 8.8, "CCSD(T) on a cluster": 7.7, "HSE06-D3(BJ)": 8.5, "rev-vdW-DF2": 8.2, "RPBE": null, "ωB97M-V on a cluster": 7.6}, "spread_in_decades": 1.2}, {"celsius": 600, "log10_per_second": {"r²SCAN+rVV10": 9.5, "CCSD(T) on a cluster": 8.6, "HSE06-D3(BJ)": 9.3, "rev-vdW-DF2": 9.0, "RPBE": null, "ωB97M-V on a cluster": 8.5}, "spread_in_decades": 1.0}, {"celsius": 800, "log10_per_second": {"r²SCAN+rVV10": 10.0, "CCSD(T) on a cluster": 9.2, "HSE06-D3(BJ)": 9.7, "rev-vdW-DF2": null, "RPBE": null, "ωB97M-V on a cluster": 9.2}}, {"celsius": 1000, "log10_per_second": {"r²SCAN+rVV10": null, "CCSD(T) on a cluster": null, "HSE06-D3(BJ)": 10.1, "rev-vdW-DF2": null, "RPBE": null, "ωB97M-V on a cluster": 9.6}}]}, {"of": "Backwards from the path's end over the saddle.", "rates": [{"celsius": 400, "log10_per_second": {"r²SCAN+rVV10": -2.9, "CCSD(T) on a cluster": -4.7, "HSE06-D3(BJ)": -3.4, "rev-vdW-DF2": -1.8, "RPBE": -1.5, "ωB97M-V on a cluster": -4.4}, "spread_in_decades": 2.9}, {"celsius": 600, "log10_per_second": {"r²SCAN+rVV10": 0.6, "CCSD(T) on a cluster": -0.7, "HSE06-D3(BJ)": 0.3, "rev-vdW-DF2": 1.5, "RPBE": 1.7, "ωB97M-V on a cluster": -0.4}, "spread_in_decades": 2.2}, {"celsius": 800, "log10_per_second": {"r²SCAN+rVV10": 2.9, "CCSD(T) on a cluster": 1.8, "HSE06-D3(BJ)": 2.6, "rev-vdW-DF2": 3.6, "RPBE": 3.8, "ωB97M-V on a cluster": 2.0}, "spread_in_decades": 1.8}, {"celsius": 1000, "log10_per_second": {"r²SCAN+rVV10": 4.4, "CCSD(T) on a cluster": 3.5, "HSE06-D3(BJ)": 4.2, "rev-vdW-DF2": 5.0, "RPBE": 5.2, "ωB97M-V on a cluster": 3.7}, "spread_in_decades": 1.5}]}]}, "notes": ["HSE06-D3(BJ)'s values, and those on a cluster that build on them, are less sure, since the program warned of the path's start (dispersion reference change)."], "states": {"about": "All of these are r²SCAN+rVV10's, unless a key names another method. An atom's number is its place in the cell, and a bonded neighbour is any atom within about 1.3 times the sum of the covalent radii, which at a saddle can be a mere contact. Energies count from the surface before the step, with any arriving gas far away. An imaginary wavenumber is from DFT's curvature along a direction that the optimiser's model gave, so its size is a lower limit. Stiff vibrations are the harmonic ones above 1300 cm⁻¹, of the atoms around the reacting bonds alone. Bader's charges are left out where their basins were doubtful, and on a slab with covalent bonds between like atoms, where their signs can mislead. Löwdin's are on another scale, and are too positive by the electrons that their orbitals miss, as their mean shows. A slab's gap and edges are those of the whole thin slab at its k-points, surface states and underside included, so they aren't the material's own. Those points omit Γ, so they can overstate even the slab's gap, and serve only to compare states. Where a molecule has no bound empty level, its LUMO is a state of its box. The dipole is the whole cell's, and is positive where its positive end is on top.", "in_order": [{"state": "the surface before the step", "is": "a minimum", "stiff_vibrations_per_cm": [2132, 2157], "bonded_neighbours_Å": {"Ge2": "Si5 2.35, Si4 2.44, Si14 2.51", "Si5": "Si17 2.33, Si3 2.33, Ge2 2.35"}, "loewdin_charges_e": {"Ge2": -0.17, "Si5": 0.23, "mean of all atoms": 0.04}, "gap_eV": {"r²SCAN+rVV10": 1.13, "HSE06-D3(BJ)": 1.54}, "band_edges_from_the_vacuum_eV": {"r²SCAN+rVV10": {"highest_filled": -5.25, "lowest_empty": -4.12}, "HSE06-D3(BJ)": {"highest_filled": -5.45, "lowest_empty": -3.91}}, "dipole_e_Å": -0.06}, {"state": "the arriving gas", "is": "a molecule of SiH₄", "lengths_Å": {"Si83–H84": 1.48}, "stiff_vibrations_per_cm": [2237, 2242, 2243, 2244], "bonded_neighbours_Å": {"Si83": "H86 1.48, H85 1.48, H84 1.48, H87 1.48", "H84": "Si83 1.48"}, "loewdin_charges_e": {"Si83": 0.56, "H84": -0.08, "mean of all atoms": 0.05}, "homo_lumo_gap_eV": {"r²SCAN+rVV10": 8.81, "HSE06-D3(BJ)": 9.0}}, {"state": "the path's start", "is": "a minimum", "energy_eV": -0.37, "lengths_Å": {"Si83–Ge2": 3.72, "H84–Si5": 1.87, "Si83–H84": 1.54}, "stiff_vibrations_per_cm": [1877, 2119, 2148, 2232, 2267, 2286], "bonded_neighbours_Å": {"Ge2": "Si5 2.38, Si4 2.44, Si14 2.47", "Si5": "H84 1.87, Si17 2.34, Si3 2.35, Ge2 2.38", "Si83": "H85 1.47, H86 1.48, H87 1.48, H84 1.54", "H84": "Si83 1.54, Si5 1.87"}, "loewdin_charges_e": {"Ge2": -0.24, "Si5": 0.25, "Si83": 0.64, "H84": -0.09, "mean of all atoms": 0.04}, "gap_eV": {"r²SCAN+rVV10": 1.54, "HSE06-D3(BJ)": 1.96}, "dipole_e_Å": 0.24}, {"state": "the saddle", "is": "a saddle", "energy_eV": 0.05, "lengths_Å": {"Si83–Ge2": 2.86, "H84–Si5": 1.58, "Si83–H84": 1.8}, "angles_deg": {"H84–Si83–Ge2": 81, "Si83–H84–Si5": 100}, "imaginary_wavenumber_per_cm": 215, "stiff_vibrations_per_cm": [1783, 2132, 2145, 2159, 2210, 2252], "bonded_neighbours_Å": {"Ge2": "Si4 2.42, Si5 2.42, Si14 2.43, Si83 2.86", "Si5": "H84 1.58, Si17 2.36, Si3 2.36, Si83 2.59, Ge2 2.42", "Si83": "H85 1.48, H86 1.48, H87 1.49, H84 1.80, Si5 2.59, Ge2 2.86", "H84": "Si5 1.58, Si83 1.80"}, "loewdin_charges_e": {"Ge2": -0.25, "Si5": 0.16, "Si83": 0.65, "H84": -0.03, "mean of all atoms": 0.04}, "gap_eV": {"r²SCAN+rVV10": 1.6, "HSE06-D3(BJ)": 2.0}, "dipole_e_Å": 0.1}, {"state": "the path's end", "is": "a minimum", "energy_eV": -2.06, "lengths_Å": {"Si83–Ge2": 2.39, "H84–Si5": 1.5, "Si83–H84": 3.79}, "stiff_vibrations_per_cm": [2145, 2151, 2152, 2199, 2212, 2237], "bonded_neighbours_Å": {"Ge2": "Si4 2.38, Si5 2.38, Si83 2.39, Si14 2.39", "Si5": "H84 1.50, Si17 2.34, Si3 2.34, Ge2 2.38", "Si83": "H86 1.48, H87 1.49, H85 1.49, Ge2 2.39", "H84": "Si5 1.50"}, "loewdin_charges_e": {"Ge2": -0.12, "Si5": 0.17, "Si83": 0.43, "H84": -0.05, "mean of all atoms": 0.04}, "gap_eV": {"r²SCAN+rVV10": 2.04, "HSE06-D3(BJ)": 2.48}, "dipole_e_Å": -0.01}]}, "structures": {"about": "Positions in Å of the reacting groups and the atoms that hold them, with the vacuum along +z. The slab is periodic in its plane, so two bonded atoms may be printed a cell apart. The minima and saddles are r²SCAN+rVV10's.", "the path's start": "Ge2 3.78 1.10 15.30; Si3 7.67 1.36 14.83; Si4 1.96 2.68 14.88; Si5 5.61 2.44 14.58; Si14 3.87 0.06 13.06; Si17 5.75 4.10 12.94; Si83 5.53 3.62 17.39; H84 5.85 3.76 15.89; H85 4.06 3.54 17.52; H86 6.22 2.40 17.86; H87 6.09 4.85 18.00", "the saddle": "Ge2 3.76 1.12 15.19; Si3 7.69 1.36 14.83; Si4 1.96 2.71 14.88; Si5 5.65 2.53 14.65; Si14 3.85 0.01 13.03; Si17 5.76 4.13 12.92; Si83 5.38 2.32 17.22; H84 5.68 3.50 15.90; H85 4.12 2.94 17.66; H86 5.59 0.92 17.65; H87 6.54 3.06 17.79", "the path's end": "Ge2 3.85 1.36 14.95; Si3 7.69 1.38 14.87; Si4 1.91 2.73 14.88; Si5 5.79 2.74 14.87; Si14 3.85 -0.02 13.00; Si17 5.77 4.10 12.96; Si83 4.01 0.44 17.14; H84 5.80 3.61 16.09; H85 3.26 1.36 18.03; H86 3.48 -0.93 17.31; H87 5.44 0.45 17.56"}, "run_times": ["relaxations with the learned potential PET-MAD and D3(BJ) (82 atoms): 34 s on 8 vCPUs (AMD EPYC).", "r²SCAN+rVV10 relaxation in our DFT code, with the learned potential PET-MAD choosing the steps, 5 runs (82 to 87 atoms): 38 to 113 s each on 16 vCPUs (AMD EPYC).", "r²SCAN+rVV10 single point in our DFT code, with a search for lower electronic states, 8 runs (82 to 87 atoms): 46 to 133 s each on 16 vCPUs (AMD EPYC, Intel Xeon).", "search for the step's paths with the learned potential PET-MAD and D3(BJ) (87 atoms): 714 s on 16 vCPUs (AMD EPYC).", "r²SCAN+rVV10 relaxation of a molecule in our DFT code, with the learned potential PET-MAD choosing the steps (5 atoms): 19 s on 8 vCPUs (AMD EPYC).", "r²SCAN+rVV10 single point of a molecule in our DFT code, with a search for lower electronic states (5 atoms): 20 s on 8 vCPUs (AMD EPYC).", "r²SCAN+rVV10 search for saddles and their ends in our DFT code, with the learned potential PET-MAD choosing the steps (87 atoms): 760 s on 16 vCPUs (AMD EPYC).", "rev-vdW-DF2 single point of a molecule in our DFT code, with a search for lower electronic states (5 atoms): 10 s on 8 vCPUs (AMD EPYC).", "RPBE single point of a molecule in our DFT code, with a search for lower electronic states (5 atoms): 6 s on 8 vCPUs (AMD EPYC).", "HSE06-D3(BJ) single point of a molecule in our DFT code, with a search for lower electronic states (5 atoms): 15 s on 8 vCPUs (AMD EPYC).", "rev-vdW-DF2 single point in our DFT code, with a search for lower electronic states (82 atoms): 154 s on 16 vCPUs (Intel Xeon).", "RPBE single point in our DFT code, with a search for lower electronic states (82 atoms): 38 s on 16 vCPUs (AMD EPYC).", "HSE06-D3(BJ) single point in our DFT code, with a search for lower electronic states (82 atoms): 13 s on one H200.", "rev-vdW-DF2 single points on 3 structures in our DFT code, with a search for lower electronic states (87 atoms): 181 s on 16 vCPUs (AMD EPYC).", "RPBE single points on 3 structures in our DFT code, with a search for lower electronic states (87 atoms): 104 s on 16 vCPUs (AMD EPYC).", "HSE06-D3(BJ) single points on 3 structures in our DFT code, with a search for lower electronic states (87 atoms): 41 s on one H200.", "r²SCAN+rVV10 force constants by finite differences in our DFT code, 4 runs (82 to 87 atoms): 340 to 563 s each on 16 vCPUs (AMD EPYC).", "r²SCAN+rVV10 force constants by finite differences in our DFT code (5 atoms): 48 s on 8 vCPUs (AMD EPYC).", "single points of a molecule or a capped cluster in HSE06-D3(BJ), ωB97M-V, r²SCAN+rVV10, in a triple-zeta basis, in our DFT code, 5 runs (5 to 23 atoms): 3 to 37 s each on 8 vCPUs (AMD EPYC).", "CCSD(T) of a molecule or a capped cluster in a triple-zeta basis, with MP2 in a quadruple-zeta one, in our DFT code, 4 runs (18 to 23 atoms): 78 to 235 s each on 16 vCPUs (AMD EPYC).", "CCSD(T) of a molecule or a capped cluster in a triple-zeta basis, with MP2 in a quadruple-zeta one, in our DFT code (5 atoms): 4 s on 8 vCPUs (AMD EPYC)."]}